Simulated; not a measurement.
{"capacitor": "A film of wurtzite AlN (0001), 8 cation planes thick, at the polar bulk's lattice, between VN(110) electrodes", "model": "It's a periodic stack at 0 K, which starts as one domain with abrupt, coherent interfaces, though the search may move their outermost anions. One slab of the electrode joins the film's top to the next image's bottom, which shorts the capacitor. The cell's area is 41.6 Å², each plane has 5 of the film's cations, and the electrodes are strained onto it. Unless a change is named, the film starts stoichiometric, in whole bilayers. Polarisation is counted from the flat, layered form's, so it points to the metal-polar face.", "method": "Plane-wave PAW DFT in VASP 6.6.1 at 520 eV, with 4 irreducible k-points, Gaussian smearing of 0.15 eV and no spin. For each face the learned potential PET-MAD proposed structures, from a basin-hopping search of the registry and the outermost atoms' places, at one orientation of the electrode. Where it found several low ones, they were ranked by three DFT steps each, in a film of 6 cation planes whose middle was held as in the bulk. The whole stack's atoms and its third cell vector were then relaxed in r²SCAN+rVV10, with PET-MAD proposing the steps. Every other method is a single point on that structure. A barrier is the distance from the Fermi level to the film's band edge, extrapolated to its outermost cations along the straight line of the electrostatic potential at its middle's atoms, whose slope is the field. In a polar (001) fluorite that line is fitted with a tail from each face, which falls to 31% a plane, so its field is the one that the middle would have without the faces' distortions. r²SCAN+rVV10's edges are those of a crystal that repeats the film's middle, on a Γ-centred mesh and without spin–orbit coupling. Each other method's edges are those, moved by its difference from r²SCAN+rVV10 in the bulk. r²SCAN+rVV10, PBEsol, LDA and RPBE, whose gaps are too small, are each self-consistent in the whole stack. The values with HSE06's edges keep r²SCAN+rVV10's potential and Fermi level in the stack. The polarisation is the Berry phase of the crystal that repeats the middle, and the displacement field adds the electrons' response to the film's field, by PBEsol's optical permittivity. A layer's offset is null where it lacks a fifth or more of the bulk's anions. A contact is a pair within 1.2 times the sum of its covalent radii, and isn't a bond where anions lie between two metals.", "known_errors": "These ideal interfaces miss our marks against measured ones, which are rough, oxidised and full of defects. Our 52 barriers with HSE06's edges are a mean of 0.6 eV (28%) off, counting three that we couldn't calculate as wholly wrong, and their changes between electrodes 0.47 eV (94%), with 71% of signs right. In GaN the Fermi level always came out too near the valence band, by up to 1.2 eV. In our own tests, HSE06 in the whole stack differed from its edges alone by a mean of 0.15 eV, and by up to 0.7 (25%). An electrode twice as thick moved two stacks' barriers by up to 0.07 eV (3%), and Quantum ESPRESSO matched VASP's PBEsol barriers to a mean of 0.01 eV (under 1%). The barriers' changes on switching also miss our mark. Eight are a mean of 0.7 eV (130%) from measured ones, which is worse than guessing no change. SrRuO₃'s screening length on BaTiO₃ is 2.1 and 3.4 times two measured ones. An electrode twice as thick moved two stacks' changes by 0.05 eV (14 and 10%). Faces of nearly the same energy can have very different barriers, and the search can miss a lower one. Between HfO₂, Hf₀.₅Zr₀.₅O₂ and ZrO₂ on one electrode, beyond the usual shift between those films, 30% of the barriers differed by over 0.25 eV (14% of their mean), and the worst by 2.5 eV, which can reverse the change on switching. So such a difference may come from the face that was found, and not from the film or electrode.", "numerical_checks": "The relaxation took 9 DFT points, and left a largest force of 0.029 eV/Å. A single point with spin gave no converged result. A finer k-mesh moves PBEsol's barriers by up to 0.024 eV (0.6% of its gap), and the voltage across the film from -0.437 to -0.460 V (by 5%).", "doubts": ["The electrode is strained by up to 7.3%."], "the_film's_bulk": {"lattice": "stress-free", "atoms_in_its_cell": 4, "that_cell's_r²SCAN+rVV10_edges_A": [3.101, 3.101, 4.968], "angles_deg": [90.0, 90.0, 120.0], "gaps_eV": {"r²SCAN+rVV10": 4.93, "PBEsol": 4.22, "LDA": 4.32, "RPBE": 4.34, "TASK": 6.01, "HSE06": 5.67}, "the_polar_phase's_r²SCAN+rVV10_polarisation_across_the_film_uC_per_cm2": 135.2, "its_PBEsol_optical_permittivity": 4.7}, "the_electrodes": {"crystal": "rock-salt VN", "face": "VN(110)", "r²SCAN+rVV10_bulk_a_b_c_A": [4.097, 4.097, 4.097], "principal_strains_to_fit_the_film_percent": [-5.4, -7.3], "atomic_planes": 6, "atoms_in_its_first_plane": {"N": 4, "V": 4}}, "on_switching": {"about": "The downward state is the upward one inverted. Each polarity has its own lowest interfaces, so these include any change in their bonding or registry, which a real electrode may not follow. The effective screening length is ε₀ times the barrier's change over the displacement field's, and is negative where that bonding outweighs the imperfect screening.", "either_electrode": {"electron_barrier_with_the_polarisation_pointing_away_less_towards_it_eV": {"r²SCAN+rVV10": 0.51, "PBEsol": 0.44, "LDA": 0.46, "RPBE": 0.46, "the_methods_agree_in_sign": "yes", "PBEsol_on_a_finer_k-mesh": 0.46}, "r²SCAN+rVV10_effective_screening_length_A": 0.017}}, "polarised_upwards": {"outcome": "It stays polar, with 99% of the bulk's polarisation across its middle.", "between_the_outermost_cation_planes_A": 17.38, "barriers_at_the_bottom_and_top_eV": {"HSE06's edges on r²SCAN+rVV10's line-up": {"for_electrons": [3.12, 2.61], "for_holes": [2.53, 3.05]}, "r²SCAN+rVV10": {"for_electrons": [3.03, 2.52], "for_holes": [1.88, 2.4]}, "PBEsol": {"for_electrons": [2.54, 2.1], "for_holes": [1.66, 2.1]}, "LDA": {"for_electrons": [2.66, 2.21], "for_holes": [1.64, 2.1]}, "RPBE": {"for_electrons": [2.63, 2.17], "for_holes": [1.69, 2.16]}, "PBEsol_on_a_finer_k-mesh": {"for_electrons": [2.54, 2.08], "for_holes": [1.67, 2.13]}}, "upward_field_in_the_film_MV_per_cm": {"r²SCAN+rVV10": -3.0, "PBEsol": -2.5, "LDA": -2.6, "RPBE": -2.7}, "r²SCAN+rVV10_in_the_middle": {"upward_polarisation_of_its_structure_at_no_field_uC_per_cm2": 133.8, "upward_displacement_field_uC_per_cm2": 132.6, "strain_across_the_film_percent": -0.1}, "r²SCAN+rVV10_cation_planes_from_the_bottom": {"height_A": [0.0, 2.47, 4.96, 7.44, 9.92, 12.4, 14.88, 17.38], "cations'_offset_above_their_layer's_anions_A": [0.58, 0.57, 0.58, 0.58, 0.58, 0.58, 0.58, 0.59], "that_offset_in_the_bulk_A": [0.59, 0.59, 0.59, 0.59, 0.59, 0.59, 0.59, 0.59], "states_at_the_Fermi_level_per_eV_and_cation": [0.0051, 0.00045, 5.8e-05, 7.3e-06, 2e-05, 0.00017, 0.0018, 0.0097], "cations'_mean_Bader_charge_e": [2.4, 2.4, 2.4, 2.4, 2.4, 2.4, 2.4, 2.32]}, "r²SCAN+rVV10_interfaces": {"bottom": {"outermost_cations_to_the_electrode's_first_plane_A": 2.76, "that_plane's_buckling_A": 1.26, "outermost_non-metals'_heights_beyond_those_cations_A": {"N": [0.41, 0.54, 0.56, 0.58, 0.79]}, "contacts_from_the_film_to_the_electrode": [{"pair": "N–V", "per_nm2": 14.4, "shortest_and_mean_A": [2.01, 2.16]}, {"pair": "Al–V", "per_nm2": 19.2, "shortest_and_mean_A": [2.61, 2.96]}], "Bader_charge_of_the_electrode's_nearer_half_e_per_nm2": 3.88, "outermost_non-metals'_mean_Bader_charges_e": {"N": -2.2}, "search": "PET-MAD relaxed 192 structures, and DFT tried 4. In J/m² over the chosen one they had 0.00, 0.00, 0.02, 0.03 in r²SCAN+rVV10, roughly, and -0.01, 0.00, 0.02, 0.06 on PET-MAD."}, "top": {"outermost_cations_to_the_electrode's_first_plane_A": 2.25, "that_plane's_buckling_A": 0.52, "outermost_non-metals'_heights_beyond_those_cations_A": {"N": [-0.66, -0.65, -0.65, -0.51, -0.51]}, "contacts_from_the_film_to_the_electrode": [{"pair": "Al–N", "per_nm2": 7.2, "shortest_and_mean_A": [1.93, 2.0]}, {"pair": "Al–V", "per_nm2": 14.4, "shortest_and_mean_A": [2.6, 2.8]}], "Bader_charge_of_the_electrode's_nearer_half_e_per_nm2": -5.27, "outermost_non-metals'_mean_Bader_charges_e": {"N": -2.4}, "search": "PET-MAD relaxed 192 structures, and DFT tried 3. In J/m² over the chosen one they had 0.00, 0.00, 0.04 in r²SCAN+rVV10, roughly, and 0.00, 0.02, 0.06 on PET-MAD."}}, "r²SCAN+rVV10_structure": {"formula": "N64Al40V24", "cell_A": [[0.0, 5.371, 0.0], [-7.752, 2.685, 0.0], [-0.092, 2.418, 30.32]], "only_these_atoms_are_printed": "those from 0.7 Å inside the outermost cations' planes to 3.7 Å outside", "atoms_x_y_z_A": "V -6.16 2.83 -3.08; N -3.56 5.48 -3.07; N -0.43 5.32 -3.01; N -0.76 2.62 -2.99; N -4.04 2.85 -2.92; V -2.19 4.02 -2.68; V -1.88 1.06 -2.54; V -4.43 4.45 -1.82; N -6.06 3.53 -0.79; N -3.04 3.62 -0.58; N -1.53 0.95 -0.56; N -4.59 6.07 -0.54; N -7.70 6.29 -0.41; Al -7.68 2.70 -0.12; Al -4.59 2.51 -0.04; Al -6.22 5.34 0.01; Al -1.46 2.73 0.01; Al -2.97 5.38 0.14; N -3.03 5.34 16.72; N -6.14 5.34 16.73; N -1.49 2.65 16.73; N -4.56 2.70 16.87; N -7.72 2.70 16.87; Al -4.60 6.21 17.30; Al -7.68 6.21 17.30; Al -2.92 3.60 17.42; Al -1.61 0.92 17.43; Al -6.14 3.60 17.46; N -2.33 3.78 19.34; N -2.23 1.10 19.37; N -6.16 3.77 19.38; N -6.16 6.48 19.58; V -4.27 3.77 19.84; V -0.29 1.08 19.85; V -0.33 3.80 19.86; V -4.25 6.48 19.86; V -2.27 5.09 20.90; V -2.30 2.46 20.92; V -6.16 5.04 21.02; V -6.16 2.53 21.05"}}, "notes_on_the_results": {"doubts": ["In this stack, the bottom electrode's plane 1, counted from the film, rearranged, with atoms 1.0 Å (rms) from its crystal's sites."]}, "run_times": ["r²SCAN+rVV10 relaxation of the film's bulk crystal in VASP (4 atoms): 126 s on 32 vCPUs (AMD EPYC).", "r²SCAN+rVV10, PBEsol, LDA, RPBE, TASK band edges of the film's bulk crystal in VASP (4 atoms): 22 s on 32 vCPUs (AMD EPYC).", "HSE06 band edges of the film's bulk crystal in VASP (4 atoms): 49 s on 32 vCPUs (AMD EPYC).", "r²SCAN+rVV10 Berry phases and PBEsol optical permittivity of the film's bulk crystal in VASP (4 atoms): 206 s on 32 vCPUs (Intel Xeon).", "r²SCAN+rVV10 relaxation of an electrode's bulk crystal in VASP (8 atoms): 736 s on 16 vCPUs (AMD EPYC).", "search for an interface's structure with the learned potential PET-MAD, 2 runs (88 atoms): 392 to 450 s each on 32 vCPUs (AMD EPYC, Intel Xeon).", "first relaxation of a capacitor with the learned potential PET-MAD, 7 runs (108 to 128 atoms): 15 to 30 s each on 8 vCPUs (AMD EPYC, Intel Xeon).", "r²SCAN+rVV10 relaxation of a capacitor in VASP, with steps from PET-MAD, 7 runs (108 to 128 atoms): 1,188 to 2,537 s each on 32 vCPUs (AMD EPYC, Intel Xeon).", "r²SCAN+rVV10 single point of a capacitor in VASP, with Bader charges by critic2 (128 atoms): 567 s on 32 vCPUs (AMD EPYC).", "PBEsol, LDA, RPBE single points of a capacitor in VASP (128 atoms): 746 s on 32 vCPUs (AMD EPYC).", "PBEsol single point of a capacitor in VASP (128 atoms): 529 s on 32 vCPUs (Intel Xeon).", "r²SCAN+rVV10 single point of a capacitor with spin in VASP (128 atoms): 2,273 s on 32 vCPUs (AMD EPYC).", "r²SCAN+rVV10 single point of a capacitor with spin in VASP, with no result: 6,200 s on 32 vCPUs (AMD EPYC).", "single points of a capacitor in VASP, with no result: 1,039 s on 32 vCPUs (AMD EPYC).", "r²SCAN+rVV10 band edges and Berry phase of a crystal that repeats the film's middle in VASP (4 atoms): 54 s on 32 vCPUs (AMD EPYC)."]}